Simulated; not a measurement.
{"material": "amorphous SiO₂/largely crystalline HfO₂ with an oxide layer of 75% Cs and 25% Ga", "family": "dipole layers between amorphous silica and largely crystalline hafnia", "design": {"dopant": "Ga", "codopant": "Cs", "share": 75}, "added_cations_1e14_per_cm2": {"Cs": 5.44, "Ga": 1.81}, "method": "Learned potentials made this structure. NEP89 quenched the two films, and PET-MAD relaxed them, and then, with every mass set to 25 u, melted the middle of the stack at 5000 K, held it at 3200 K for 4.5 ps, cooled it to 1400 K in 9 ps and then to 100 K, and relaxed it. r²SCAN at 500 eV (PAW, Γ point, dipole correction) then relaxed it for up to 12 steps, towards 0.12 eV/Å. Atoms tagged 0 stayed where the potentials put them, and those tagged 2 moved as one body. The undoped stacks' and crystalline oxides' values were calculated beforehand in the DFT code, with the same PAW files. A threshold shift is the vacuum step of a blank, which is the same stack with a layer of HfO₂, less this stack's.", "check_against_measurements": "This method missed its check: for six elements, differences between mean shifts were 0.32 V off, where 0.25 was allowed and predicting no change gives 0.44. That supports a large change's direction, and not its size. The other quantities are unchecked. No measured shift was compared for Cs. No measured shift was compared for Ga.", "limits": "There is no silicon channel, gate metal or fixed charge, and the layer was put at the interface by hand. The potentials have no explicit long-range electrostatics. PET-MAD's energies favour large dipoles more than r²SCAN's do, so it probably exaggerates differences between layers. The slab's free faces can set its gap. The melt's height is fixed by an assumed volume for each oxide, which the added thickness mostly repeats.", "note": "This is one small glass. Its step scatters from glass to glass by 0.6 to 1.2 V, depending on the layer, so only the mean of many is a prediction. A state's shares are as the DFT code divides it among the atoms, and another division would give other shares.", "zero_of_the_shifts": "The blank only adds HfO₂ to HfO₂, which should shift nothing, yet its vacuum step lies 0.26 ± 0.05 V from that of the stack with no layer, for an unknown cause. So the zero of these shifts is unsure by about that much, and those from the blank were mostly more negative than the measured ones.", "threshold_shift_of_all_cells_V": {"mean": -1.679, "standard_error": 0.126, "cells": 123, "mean_from_the_stack_with_no_layer": -1.419}, "r2SCAN": {"vacuum_step_hafnia_less_silica_eV": 0.653, "slab_gap_eV": 2.743, "highest_filled_state_shares": {"O": 0.92, "Si": 0.0, "Hf": 0.01, "Cs": 0.04, "Ga": 0.03}, "lowest_empty_state_shares": {"O": 0.67, "Si": 0.2, "Hf": 0.01, "Cs": 0.11, "Ga": 0.02}, "threshold_shift_V": -2.068, "largest_force_left_eV_per_angstrom": 0.086, "dopants": {"Cs": {"effective_coordination_number": 4.78, "oxygen_bond_angstrom": 3.073, "share_of_its_oxygens_on_Si": 0.35, "share_of_its_oxygens_on_Hf": 0.55}, "Ga": {"effective_coordination_number": 3.78, "oxygen_bond_angstrom": 1.852, "share_of_its_oxygens_on_Si": 0.0, "share_of_its_oxygens_on_Hf": 0.71}}, "Si_O_Si_bridges": 47, "oxygens_on_one_Si": 2, "O_O_bonds": 0}, "structure_from_the_learned_potentials": {"cell_angstrom": [10.5, 10.5, 30.0], "elements": "O O O O O Si Si O Si Si Si O Si Si O O O Si O Si Si O O Si Si Si O O O O O Si O O O O O O O O Si O O O Si O O O O O O O O Si O O O Si Si O Si Si Si O Si O Si O O O O O Hf O O O Hf O Hf O O O O O O O Hf O O O Hf Hf O O O O Hf O O O O O O Hf Hf O Hf O Hf O O Hf O O Hf Hf O O Hf O Hf O Hf O Hf O Hf O O Hf O Hf O O Hf O O O O O O O Hf Hf O O Cs Cs Cs Cs O O Ga Ga Cs O O Cs", "tags": "10101100000011110010110100110001001100111010000101011100101101001011011021122222121211221221222121211111111222211122211221121112221212122121121111111111111111", "positions_angstrom": [[10.056, 7.439, 10.75], [6.463, 9.793, 5.252], [8.446, 6.027, 12.21], [7.145, 3.904, 5.633], [5.874, 5.339, 12.439], [9.382, 0.753, 9.024], [5.062, 9.721, 6.09], [4.737, 3.018, 6.176], [2.286, 0.317, 6.17], [1.471, 7.931, 7.439], [6.609, 5.971, 8.525], [3.157, 4.156, 7.906], [2.277, 5.548, 11.755], [9.8, 5.933, 11.29], [1.308, 8.142, 9.02], [4.895, 3.688, 10.556], [5.326, 6.929, 8.151], [5.747, 4.28, 6.368], [2.74, 6.977, 12.242], [3.699, 2.698, 7.366], [0.47, 8.717, 10.255], [4.113, 1.288, 11.294], [3.79, 0.089, 5.534], [4.882, 4.091, 12.132], [8.681, 3.822, 6.201], [6.807, 9.943, 8.519], [10.027, 9.998, 9.847], [6.263, 0.117, 12.046], [4.597, 8.189, 5.98], [6.177, 4.528, 7.919], [0.676, 4.201, 8.545], [4.03, 2.368, 10.102], [8.748, 3.639, 7.821], [8.982, 10.395, 5.313], [3.303, 4.47, 12.47], [6.825, 6.04, 10.116], [1.889, 9.407, 6.881], [8.011, 6.479, 7.805], [9.765, 2.188, 9.735], [7.747, 0.682, 9.054], [2.152, 4.19, 9.157], [4.516, 2.015, 8.585], [5.49, 2.776, 12.884], [9.978, 0.842, 7.529], [9.97, 1.032, 5.913], [5.452, 10.163, 7.629], [8.366, 7.775, 5.49], [2.45, 2.824, 10.009], [2.732, 6.909, 7.187], [1.513, 9.173, 11.392], [0.962, 0.732, 5.306], [2.533, 9.015, 13.825], [4.59, 0.61, 14.034], [2.767, 8.623, 12.334], [9.45, 2.54, 5.554], [2.49, 1.681, 7.043], [4.206, 8.992, 11.592], [7.912, 9.303, 5.831], [5.8, 9.183, 11.384], [6.324, 9.154, 9.844], [9.066, 6.73, 6.545], [6.915, 6.352, 11.697], [4.341, 6.862, 6.841], [4.889, 5.607, 5.936], [5.081, 1.141, 12.671], [9.337, 5.275, 5.863], [9.747, 3.687, 9.073], [6.542, 7.884, 12.077], [0.046, 7.358, 6.875], [2.383, 5.443, 10.14], [9.38, 4.762, 10.232], [7.828, 9.237, 7.465], [9.581, 9.422, 23.208], [1.561, 5.864, 21.068], [1.931, 4.278, 15.891], [0.194, 0.672, 22.928], [6.913, 7.672, 24.299], [5.761, 2.422, 24.738], [4.322, 2.42, 23.218], [2.953, 9.413, 24.681], [1.424, 7.328, 18.931], [0.509, 5.922, 24.744], [9.258, 2.454, 21.105], [5.762, 5.925, 24.738], [4.497, 2.65, 17.332], [9.273, 0.888, 19.028], [6.913, 4.172, 24.304], [2.952, 5.917, 24.692], [9.215, 9.378, 21.008], [0.195, 4.17, 22.931], [9.578, 2.422, 23.211], [2.609, 7.718, 20.547], [2.916, 0.67, 22.733], [5.442, 4.17, 22.922], [2.953, 2.412, 24.697], [4.376, 5.806, 17.312], [9.58, 5.922, 23.207], [9.901, 2.75, 14.656], [0.509, 2.419, 24.748], [6.788, 2.608, 20.346], [4.059, 2.357, 21.06], [3.892, 0.484, 19.106], [6.91, 4.846, 18.456], [3.256, 4.224, 17.36], [0.294, 5.888, 19.531], [9.107, 6.963, 18.767], [2.672, 0.568, 20.713], [5.443, 7.668, 22.913], [4.324, 5.918, 23.218], [2.919, 7.658, 22.732], [8.2, 2.426, 24.676], [8.033, 7.695, 20.53], [6.466, 0.547, 18.948], [4.062, 5.967, 20.982], [1.661, 7.667, 24.317], [1.66, 4.167, 24.324], [8.169, 4.172, 22.719], [9.365, 5.983, 21.1], [5.309, 6.109, 19.177], [8.169, 0.676, 22.719], [6.91, 0.673, 24.301], [0.463, 2.332, 17.38], [5.11, 2.157, 19.194], [8.2, 9.423, 24.669], [2.831, 4.207, 20.664], [1.578, 2.263, 20.4], [8.025, 0.628, 20.544], [2.917, 4.16, 22.74], [0.51, 9.42, 24.745], [4.326, 9.418, 23.21], [1.586, 9.49, 20.49], [1.662, 0.668, 24.319], [6.786, 5.954, 20.776], [0.197, 7.673, 22.923], [7.882, 4.253, 20.616], [5.762, 9.422, 24.731], [8.201, 5.926, 24.671], [6.568, 7.815, 18.953], [8.171, 7.67, 22.716], [4.335, 4.153, 19.323], [1.716, 4.425, 18.882], [5.44, 0.672, 22.916], [10.447, 2.464, 19.244], [5.37, 9.399, 19.562], [0.648, 5.397, 12.089], [9.4, 4.223, 19.143], [8.5, 2.563, 12.444], [4.81, 8.568, 15.534], [1.84, 1.477, 13.85], [0.839, 6.829, 14.982], [6.774, 9.415, 20.943], [4.076, 9.418, 21.156], [0.183, 3.58, 16.019], [8.473, 5.466, 17.804], [0.521, 9.625, 17.646], [4.066, 7.837, 19.126], [9.551, 5.077, 16.452], [7.455, 2.149, 16.311]]}, "structure_after_r2SCAN": {"cell_angstrom": [10.5, 10.5, 30.0], "elements": "O O O O O Si Si O Si Si Si O Si Si O O O Si O Si Si O O Si Si Si O O O O O Si O O O O O O O O Si O O O Si O O O O O O O O Si O O O Si Si O Si Si Si O Si O Si O O O O O Hf O O O Hf O Hf O O O O O O O Hf O O O Hf Hf O O O O Hf O O O O O O Hf Hf O Hf O Hf O O Hf O O Hf Hf O O Hf O Hf O Hf O Hf O Hf O O Hf O Hf O O Hf O O O O O O O Hf Hf O O Cs Cs Cs Cs O O Ga Ga Cs O O Cs", "tags": "10101100000011110010110100110001001100111010000101011100101101001011011021122222121211221221222121211111111222211122211221121112221212122121121111111111111111", "positions_angstrom": [[10.038, 7.42, 10.72], [6.463, 9.793, 5.252], [8.424, 6.063, 12.207], [7.145, 3.904, 5.633], [5.849, 5.353, 12.421], [9.375, 0.755, 9.021], [5.062, 9.721, 6.09], [4.737, 3.018, 6.176], [2.286, 0.317, 6.17], [1.471, 7.931, 7.439], [6.609, 5.971, 8.525], [3.157, 4.156, 7.906], [2.244, 5.568, 11.776], [9.776, 5.922, 11.295], [1.298, 8.151, 9.011], [4.859, 3.708, 10.545], [5.326, 6.929, 8.151], [5.747, 4.28, 6.368], [2.676, 7.009, 12.241], [3.699, 2.698, 7.366], [0.441, 8.708, 10.246], [4.098, 1.288, 11.276], [3.79, 0.089, 5.534], [4.856, 4.107, 12.125], [8.681, 3.822, 6.201], [6.807, 9.943, 8.519], [9.981, 9.976, 9.824], [6.16, 0.098, 12.149], [4.597, 8.189, 5.98], [6.177, 4.528, 7.919], [0.676, 4.201, 8.545], [4.015, 2.375, 10.101], [8.748, 3.639, 7.821], [8.982, 10.395, 5.313], [3.286, 4.5, 12.479], [6.823, 6.053, 10.108], [1.889, 9.407, 6.881], [8.011, 6.479, 7.805], [9.778, 2.184, 9.719], [7.739, 0.701, 9.017], [2.151, 4.197, 9.165], [4.516, 2.015, 8.585], [5.464, 2.79, 12.865], [9.978, 0.842, 7.529], [9.97, 1.032, 5.913], [5.452, 10.163, 7.629], [8.366, 7.775, 5.49], [2.435, 2.818, 9.985], [2.732, 6.909, 7.187], [1.462, 9.188, 11.378], [0.962, 0.732, 5.306], [2.453, 9.072, 13.826], [4.434, 0.739, 14.08], [2.702, 8.655, 12.347], [9.45, 2.54, 5.554], [2.49, 1.681, 7.043], [4.139, 8.997, 11.576], [7.912, 9.303, 5.831], [5.733, 9.196, 11.409], [6.299, 9.217, 9.869], [9.066, 6.73, 6.545], [6.892, 6.364, 11.696], [4.341, 6.862, 6.841], [4.889, 5.607, 5.936], [4.975, 1.171, 12.7], [9.337, 5.275, 5.863], [9.748, 3.688, 9.08], [6.502, 7.894, 12.058], [0.046, 7.358, 6.875], [2.369, 5.446, 10.153], [9.353, 4.756, 10.229], [7.828, 9.237, 7.465], [8.731, 9.873, 23.265], [0.733, 6.315, 21.146], [1.187, 4.689, 15.95], [-0.656, 1.123, 22.986], [6.063, 8.122, 24.356], [4.911, 2.872, 24.796], [3.472, 2.871, 23.276], [2.103, 9.864, 24.738], [0.618, 7.763, 18.987], [-0.341, 6.373, 24.801], [8.421, 2.903, 21.155], [4.912, 6.376, 24.796], [3.649, 3.072, 17.364], [8.408, 1.367, 19.065], [6.064, 4.623, 24.361], [2.102, 6.367, 24.749], [8.375, 9.823, 21.019], [-0.655, 4.621, 22.989], [8.729, 2.873, 23.268], [1.791, 8.175, 20.606], [2.066, 1.121, 22.79], [4.592, 4.621, 22.98], [2.103, 2.863, 24.754], [3.604, 6.252, 17.352], [8.73, 6.373, 23.264], [9.321, 2.975, 14.749], [-0.34, 2.87, 24.805], [5.953, 3.069, 20.41], [3.232, 2.807, 21.106], [3.075, 0.939, 19.168], [6.127, 5.29, 18.488], [2.47, 4.689, 17.456], [-0.505, 6.329, 19.606], [8.3, 7.382, 18.795], [1.832, 1.012, 20.766], [4.593, 8.119, 22.97], [3.474, 6.369, 23.275], [2.069, 8.109, 22.79], [7.35, 2.876, 24.733], [7.206, 8.142, 20.588], [5.646, 0.998, 19.009], [3.236, 6.412, 21.033], [0.812, 8.118, 24.375], [0.81, 4.618, 24.381], [7.319, 4.623, 22.776], [8.529, 6.433, 21.147], [4.514, 6.553, 19.252], [7.319, 1.127, 22.776], [6.06, 1.123, 24.359], [-0.215, 2.74, 17.482], [4.291, 2.602, 19.258], [7.351, 9.873, 24.726], [2.02, 4.66, 20.73], [0.745, 2.715, 20.478], [7.18, 1.084, 20.6], [2.067, 4.61, 22.797], [-0.339, 9.87, 24.803], [3.476, 9.869, 23.267], [0.75, 9.942, 20.512], [0.812, 1.119, 24.377], [5.958, 6.386, 20.822], [-0.653, 8.123, 22.981], [7.077, 4.694, 20.674], [4.912, 9.873, 24.789], [7.351, 6.376, 24.728], [5.765, 8.272, 19.001], [7.322, 8.12, 22.774], [3.534, 4.6, 19.377], [0.927, 4.894, 18.946], [4.59, 1.123, 22.974], [9.634, 2.89, 19.301], [4.54, 9.85, 19.632], [0.618, 5.389, 12.089], [8.612, 4.653, 19.19], [8.548, 2.226, 12.464], [4.546, 8.648, 15.742], [1.808, 1.606, 15.056], [0.317, 7.189, 14.952], [5.928, 9.864, 21.012], [3.226, 9.866, 21.208], [-0.552, 3.948, 16.086], [7.713, 5.862, 17.841], [-0.682, 9.877, 17.775], [3.264, 8.271, 19.191], [8.78, 5.436, 16.469], [6.608, 2.609, 16.195]]}, "run_times": ["melt and quench of 2 cells with the learned potential PET-MAD, 64 runs (158 atoms): 3,193 to 6,081 s each on 4 vCPUs (AMD EPYC).", "r²SCAN relaxation, 125 runs (158 atoms): 126 to 1,366 s each on 16 vCPUs (AMD EPYC, Intel Xeon).", "HSE06 single point, 4 runs (158 atoms): 643 to 978 s each on 16 vCPUs (AMD EPYC, Intel Xeon)."]}